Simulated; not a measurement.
{"formula": "SrGeO4H2", "space_group": "I-42d", "property": "electric field gradients and quadrupole couplings", "method": {"name": "r²SCAN", "program": "dft", "known_error": "In our tests on 74 crystals, 83 quadrupole couplings of various elements lay typically 10% from the measured ones, and within 25% four times in five, though small ones can be far off."}, "notes": ["The gradients are for atoms at rest. Vzz is the tensor's principal value of largest size. A coupling is the size of eQVzz/h, for the isotope's tabulated quadrupole moment Q (Stone, IAEA, INDC(NDS)-0833, 2021).", "Our tests had no ²H. Where water or a CH₃, NH₃ or NH₄ group turns, a measured coupling is an average, and can be far smaller.", "The remaining notes are on the crystal's structure and ground state.", "A real form can lie above another if it is made at high pressure or temperature. DFT can also misrank two forms, as r²SCAN puts rutile above anatase, and hcp Co above bcc.", "The gap in r²SCAN is typically 20 to 30% too narrow, by our tests."], "caution": "Some of these results are doubtful; see the notes after them.", "values": {"sites": {"Sr": {"Vzz_1e21_V_per_m2": 0.084, "asymmetry": 0.0, "isotope": "87Sr", "quadrupole_coupling_size_MHz": 0.62, "highest_NQR_line_MHz": 0.103}, "Ge": {"Vzz_1e21_V_per_m2": -1.04, "asymmetry": 0.0, "isotope": "73Ge", "quadrupole_coupling_size_MHz": 4.93, "highest_NQR_line_MHz": 0.821}, "O": {"Vzz_1e21_V_per_m2": 8.13, "asymmetry": 0.83, "Vzz_axis": "at 61° to the line to its nearest atom, an H", "isotope": "17O", "quadrupole_coupling_size_MHz": 5.03, "highest_NQR_line_MHz": 1.37}, "H": {"Vzz_1e21_V_per_m2": 0.29, "asymmetry": 0.32, "isotope": "2H", "quadrupole_coupling_size_MHz": 0.02, "highest_NQR_line_MHz": 0.017}}}, "structure": {"cell": {"a": 7.329, "c": 6.723}, "sites": [["Sr", "4a", 0, 0, 0], ["Ge", "4b", 0, 0, 0.5], ["O", "16e", 0.0871, 0.172, 0.3438], ["H", "8d", 0.6747, 0.25, 0.125]], "relaxed_in": "r²SCAN", "starting_structure": "a calculated one from the Materials Project"}, "ground_state": {"method": "r²SCAN", "program": "dft", "energy_above_hull_meV_per_atom": 16, "magnetic_order": "none"}, "notes_on_the_results": {"notes": ["By Löwdin's projections, O's p orbital along the axis of Vzz holds 1.54 electrons, and the two across it 1.75 each on average. These counts move charge from anions to cations, so they compare only between sites with like neighbours, and to about 0.03 electron. In our tests such counts followed large changes of a gradient, but not always those of about 10%.", "Where the asymmetry is near 1, Vzz's sign and axis say little.", "The remaining notes are on the crystal's structure and ground state.", "The crystal lies 16 meV per atom above another structure of this formula, one from our own calculations in space group Cc."]}, "run_times": {"this_property": ["r²SCAN single point with electric field gradients (16 atoms, 6×6×6 k-mesh): 13 s on 4 vCPUs (AMD EPYC).", "r²SCAN single point (16 atoms, 6×6×6 k-mesh): 14 s on 4 vCPUs (AMD EPYC).", "Together these used 1.8 vCPU-minutes."]}}